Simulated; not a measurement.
{"formula": "SnWO4", "space_group": "Cmmm", "property": "band gap", "method": {"name": "HSE06, without phonons or spin–orbit coupling", "program": "dft", "known_error": "We have no test on such magnets, and in our tests on 44 magnetic insulators of 3d metals HSE06 missed the measured gap by 0.7 eV on average."}, "notes": ["Whether the gap is direct is judged in the zone of the magnetic cell, which is twice as large as the crystal's primitive cell and folds its bands.", "HSE06 with spin–orbit coupling isn't set up here for magnets.", "Spin–orbit coupling, which is left out, may change this gap.", "An atomic sphere holds only a third to three quarters of a 4d or 5d ion's spin.", "The remaining notes are on the crystal's structure and ground state.", "The ground state's two gaps alone don't show whether spin–orbit coupling has inverted the bands.", "r²SCAN can choose the wrong magnetic order, or give one to a crystal that really has none."], "caution": "Some of these results are doubtful; see the notes after them.", "values": {"band_gap_eV": 1.2, "gap_type": "indirect", "least_direct_gap_eV": 1.34, "band_gap_with_spin_orbit_eV": null, "sizes_of_the_largest_moments_within_atomic_spheres_μB": {"W": 0.41}}, "measured": ["Measured on SnWO4 (β (cubic), P213): band gap 2.7 eV (direct, approximate).", "Measured on SnWO4 (β, P213): band gap 2.7 eV (approximate).", "Measured on SnWO4 (β, cubic, P213): band gap 2.6 eV.", "Measured on SnWO4 (β, P213): optical gap 2.91 eV (powder, microcubes)."], "structure": {"cell": {"a": 7.02, "b": 6.753, "c": 5.949}, "sites": [["Sn", "2a", 0, 0, 0], ["Sn", "2d", 0, 0, 0.5], ["W", "4l", 0, 0.5, 0.2796], ["O", "4g", 0.3085, 0, 0], ["O", "4h", 0.2834, 0, 0.5], ["O", "8n", 0, 0.2068, 0.253]], "relaxed_in": "r²SCAN", "starting_structure": "a calculated one from the Alexandria database"}, "ground_state": {"method": "r²SCAN", "program": "dft", "energy_above_hull_meV_per_atom": 181, "band_gap_eV": 0.09, "band_gap_with_spin_orbit_eV": 0.12, "magnetic_order": "antiferromagnetic"}, "notes_on_the_results": {"notes": ["HSE06 can hold up moments and open a false gap in a compound of a 4d or 5d metal that is really a metal, as many ruthenates and molybdates are.", "The remaining notes are on the crystal's structure and ground state.", "The crystal's relaxation began in space group Cmmm with 6 atoms in the primitive cell, and didn't keep that symmetry.", "Another structure of this formula, a measured one (COD 9007595) in space group Pnna, lies 179 meV per atom below the crystal.", "Against the structure on which the magnetic orders were first compared, the lowest one's relaxation strains the crystal by up to 3.0% and shifts atoms by up to 0.18 Å."]}, "run_times": {"this_property": ["HSE06 single point with band energies, 2 runs (24 atoms, 3×3×3 k-mesh, spin-polarised): 48 s (bands at 6 k-points) and 60 s (bands at 4 k-points) on 16 vCPUs (AMD EPYC)."]}}